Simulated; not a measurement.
{"formula": "Ca2MgAg", "space_group": "Amm2", "property": "orbital make-up of the electronic states", "method": {"name": "r²SCAN, with Löwdin's projections of the states", "program": "our DFT code", "known_error": "In our tests on 61 crystals, our DFT code and VASP agreed within 0.05 eV on a centre and 1 point on a share nine times in ten, but another choice of orbitals often changes a share by 10 to 60% of itself, and typically moves a centre by 0.1 eV, or by 0.3 for an early metal's d and 0.7 for a metal's p."}, "notes": ["Our DFT code projects the states on free atoms' orbitals, made orthogonal by Löwdin's method, and our own script averages over energy, so counts and shares are approximate.", "A shell's centre is the mean energy of the middle 80% of its filled states, over all its element's atoms, and its marks are the means around their 10% and 90% points. Its count includes its share of the bonds, so a formally empty shell has one too.", "Energies are from the Fermi level, and states are counted down to −12 eV. A shell may have gaps between its marks, so its centre is a mean and needn't be a level. Weight in a distant band can pull a mark far out, and the centre too.", "Densities of states are of both spins, and are converged to about 5%, except beside narrow peaks and in dips. Those at the Fermi level are averaged over about 0.1 eV, so beside a steep edge they take in its tail.", "The empty d shell of Ca is projected on for the shares, and not for the counts.", "The d shell of Ca is wide enough to take in part of the neighbours' states, so its weight at the Fermi level can be too high."], "caution": "Some of these results are doubtful; see the notes after them.", "structure": {"cell": {"a": 4.653, "b": 4.268, "c": 11.999}, "sites": [["Ca", "2a", 0, 0, 0], ["Ca", "2b", 0.5, 0, 0.2993], ["Mg", "2a", 0, 0, 0.7107], ["Ag", "2b", 0.5, 0, 0.5799]], "relaxed_in": "r²SCAN", "starting_structure": "a calculated one from the Open Quantum Materials Database"}, "values": {"filled_shells": {"Ag 4d": {"electrons_per_atom": 9.9, "centre_eV": -5.02, "lower_mark_eV": -5.2, "upper_mark_eV": -4.9}}, "states_at_the_fermi_level_per_eV_per_atom": 0.7, "mean_states_per_eV_per_atom_in_ranges_from_the_fermi_level": {"−1.5 to 0 eV": 0.47, "−0.3 to 0 eV": 0.65, "0 to 0.3 eV": 0.76, "0 to 1.5 eV": 0.86}, "shares_at_the_fermi_level_percent": {"Ca 3d": 47, "Ag 4d": 1, "the rest": 52}, "states_at_the_fermi_level_per_eV_per_atom_of_its_element": {"Ca 3d": 0.67, "Ag 4d": 0.025}}, "ground_state": {"method": "r²SCAN", "program": "our DFT code", "energy_above_hull_meV_per_atom": 74, "magnetic_order": "none"}, "notes_on_the_results": {"notes": ["Within 1.5 eV of the Fermi level the density of states, per eV and atom and averaged over about 0.1 eV, is highest (1.08) at +1.05 eV. Within 1.5 eV of the Fermi level it is lowest (0.27) at −1.40 eV.", "The rest of the states lies in shells that aren't named, such as most elements' outer s, or in no orbital, as between the atoms. At the Fermi level it is so large that the named shells are a poor description. Most metals' empty p shells aren't projected on, so their neighbours' counts and shares take in part of that weight."]}, "run_times": {"this_property": ["Our DFT code, r²SCAN single point with density of states, 2 runs (4 atoms, 648 k-points, 3,584-point k-mesh for the density of states): 18 to 28 s each on 16 vCPUs (Intel Xeon).", "Of these, the runs added for the analysis of the shells (methods run: r²SCAN) used 4.8 vCPU-minutes.", "Of these, the runs added for the analysis of the Fermi level (methods run: r²SCAN) used 7.5 vCPU-minutes.", "A calculation may also rest on runs that weren't added for it."]}}